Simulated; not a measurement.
{"title": "A matched pair for the selective deposition of W: WCl₅, with no inhibitor, on Mo(110) and on SiO₂", "precursor": "WCl₅ [tungsten pentachloride]", "co-reactant": "H₂ [hydrogen]", "series": ["Selective deposition: WCl₅ [tungsten pentachloride], with no inhibitor, on two surfaces. The first is each member in turn, and the second is amorphous SiO₂ with 4.1 OH per nm²", "Selective deposition: each precursor, with no inhibitor, on two surfaces. The first is bare Mo(110), and the second is amorphous SiO₂ with 4.1 OH per nm²"], "method": "Plane-wave PAW DFT, on periodic slabs. Learned potentials quenched any glass and proposed the poses and paths, and r²SCAN+rVV10 refined the lowest, so it gives the structures, bond lengths and charges. The other functionals' energies are single points on those structures, with hybrids only where the slab has a gap. A lower pose or path may exist, and only a few sorts of first reaction were searched.", "known_errors": "Such calculations failed our test of whether they predict a measured selectivity. A kinetic rule, which we fixed beforehand, turned their energies into a call of growth on one surface, on the other, or with no selectivity. It was right for 22 of 50 published cases (44%), where always saying “no selectivity” is right for 25. Of the 25 selective cases it got 6 and had 3 backwards, and it called 9 of the other 25 selective. Where all the functionals agreed it was right for 19 of 38. On 24 further cases it got 11, as does that same guess. This tests the slabs, the energies and that rule together, and says nothing of any one energy's accuracy. The simpler comparisons of rates that are given here weren't tested themselves, and neither they nor the methods' agreement should be read as a forecast of whether or where a film grows. Each surface is one small, ideal patch, which is taken to stay as it is. A rate is that of the most reactive site that was found, however scarce, so a face with few such sites can seem as reactive as one with many. Steps, grain boundaries, dirt, later reactions, the precursor's decomposition in the gas and the growth of nuclei are left out, so a ratio of first steps' rates isn't a film's selectivity. This method's transition states missed our check against measurements: r²SCAN+rVV10 put 18 of 19, mostly of small molecules on silicon and metals, lower against the gas than experiments do, and was off by 0.38 eV on average (76% of their mean size, or 3.7 decades in a rate at 250 °C), and rev-vdW-DF2 by 0.30 eV (59%). A second check judged r²SCAN+rVV10's mean errors by pass marks that we fixed beforehand. Its measurements are mostly of small molecules, and its desorptions mostly of weakly bound ones, near 200 K. The 55 free-energy barriers to desorption from metals were 22% off, mostly too high, which passes, but is no better than guessing one value for all (rev-vdW-DF2 was 30% off, mostly too low, and misses). Without Au and Ag r²SCAN+rVV10's error is 32%, which would miss. The 31 on bare oxides and graphite were 18% off, which passes (rev-vdW-DF2 was 29% off, and misses). The 20 prefactors of desorption were 1.5 decades off, mostly too high, which only just passes, but is no better than guessing one value for all. The 16 free-energy barriers to a first reaction on metals were 26% off, mostly too low, which misses (rev-vdW-DF2 was 26% off, mostly too low, and misses). The 14 free-energy barriers to a layer's decomposition on metals were 51% off, mostly too high, which misses, and is no better than guessing one value for all (rev-vdW-DF2 was 50% off, and misses). The worst was four times too high, in a perfect layer that left its fragments no free site, and 3 more layers gave no value. The 10 chances that a precursor reacts at a collision were 4.2 decades off, too high in 8, which misses, and is no better than guessing one value for all (rev-vdW-DF2 was 4.0 decades off, too high in 8, and misses). About half of those references are our estimates from the dose that saturates a face, whereas the calculation is for its best site. The 12 chances that H₂ or CH₄ reacts at a collision with a metal were 1.6 decades off, too high in 12, which passes (rev-vdW-DF2 was 1.0 decades off, too high in 10, and passes). The 43 full layers' densities were 27% off, which misses. On metals the outcome was right for 42 of 43 molecules that react on heating, and 18 of 27 that leave whole, which misses. Another 5 of its slowest cases hadn't ended. No rate was checked for a precursor of Mo, Ru or Hf, on a native oxide, or for any precursor on a layer. The SiO₂ slab isn't in its lowest form. The values here count from the slab as it was prepared, unless they say otherwise.", "definitions": "Energies are electronic ones, in eV, with no zero-point term. A binding energy, a top and a reaction energy count from the surface and the molecule apart, and are negative where they lie lower. A reaction's top is its highest saddle, or what stands in for one, and its products may lie higher still. Its barrier is that top above the whole molecule's bound state, as it's given. No barrier was searched between that state and the gas or a path's start, so the desorption barrier is taken as the binding's size. A reaction's values are those of the site where its path was followed, and its product may lie lower at another. A table of the fastest reaction's rates takes each method's own fastest at each temperature. A star marks what is bound to the surface, and ·H a molecule or ligand that has taken up a hydrogen.", "rates": {"about": "Rates are by transition-state theory, from each named method's energies on r²SCAN+rVV10's structures, with a value for each temperature. The spread is the range of the methods' logarithms. rev-vdW-DF2 and optB88-vdW are close kin, so their agreement shows little. Gases are ideal, with their translation, rigid rotation, symmetry number and spin. Calculated vibrations are r²SCAN+rVV10's harmonic ones, of the whole molecule and of the surface's light atoms that it engages. A small imaginary one counts as real, and any under 50 cm⁻¹ is raised to that. Estimated vibrations come from a rule of ours, which turns a gas's rigid motions into soft vibrations and is fitted to calculated ones, so their prefactors are only typical ones. On 919 calculated states, most of them outside that fit, it misses the free energy's thermal part by 12% on average (about 13-fold in a rate at 280 °C), and by far more with bulky ligands, so it's shifted to match a like calculated state where there is one. Every site is taken to cover 0.2 nm², to match the calculated one, to ignore its neighbours and to trap each molecule that strikes it while it's empty. Desorption follows from that by detailed balance. “At once” marks a constant over kT/h, about 10¹³ s⁻¹, where this theory fails and no spread is given. A reaction's rate is how fast an unreacted site is converted for good, if that were its only reaction. A product can fall back until its by-product leaves, or until a further step uses it up, which is assumed to take a second. Only the time that a site spends unreacted is counted, so a rate can exceed that step's. A reaction with no barrier, whose product lies below the bound molecule, is taken straight from the gas, with no wait as that molecule, so its rate is an upper limit. An H atom that splits off an arriving molecule on a metal is assumed not to return. The rate includes the wait for a molecule, so it can't exceed the collisions, and methods that all reach that limit may still differ on the barrier. Tunnelling, other conformers and a weakly bound molecule's free gliding are left out, so the spread isn't the whole error. These are single steps on an ideal face, and not rates of growth.", "celsius": [250, 400, 550], "pressures_Pa": {"precursor": 10, "co-reactant": 100}}, "surfaces": {"Mo(110)": {"is": "bare Mo(110)", "work_function_eV": {"r²SCAN+rVV10": 4.74}}, "SiO₂": {"is": "amorphous SiO₂ with 4.1 OH per nm²", "note": "This is one patch of 1.5 nm² of one glass, whose sites differ from each other and from other patches'. It has strained small rings, and hollows about 5 Å deep.", "slab's_band_edges_from_the_vacuum_eV": {"r²SCAN+rVV10": {"highest_filled": -8.15, "lowest_empty": -1.93}, "HSE06-D3(BJ)": {"highest_filled": -9.09, "lowest_empty": -1.75}}}}, "precursor_on_the_clean_surfaces": {"Mo(110)": {"cell": "1.12 nm², 64 atoms before the gas, 3×3 k-points and 510 eV", "whole_molecule": {"held_by": "4 bonds between its W and the face's Mo and 8 bonds between its Cl and the face's Mo", "shortest_distances_Å": {"its W to the face's Mo": 2.59, "its Cl to the face's Mo": 2.42}, "its_most_stretched_bond": "W–Cl, by 14%", "bader_charge_of_the_bound_molecule_e": -1.69, "binding_energy_eV": {"r²SCAN+rVV10": -6.05, "rev-vdW-DF2": -5.65, "optB88-vdW": -5.56, "spread": "0.49 eV (8%)"}, "vibrations": "calculated", "desorption": {"log10_prefactor_per_second_at_400_C": 17.7, "log10_rate_constant_per_second": {"r²SCAN+rVV10": [-39.3, -26.6, -18.5], "rev-vdW-DF2": [-35.4, -23.6, -16.1], "optB88-vdW": [-34.6, -22.9, -15.5], "spread": [4.7, 3.7, 3.0]}}}, "fastest_reaction_by_r²SCAN+rVV10_at_400_C": {"equation": "WCl₅ → WCl* + Cl* + Cl* + Cl* + Cl*", "doubts": ["Some of these results are doubtful; see the notes after them."], "sort": "a reaction in which its W–Cl bond parts", "bader_charge_of_the_gas's_atoms_at_its_end_e": -2.6, "reaction_energy_eV": {"r²SCAN+rVV10": -8.46, "rev-vdW-DF2": -7.86, "optB88-vdW": -7.73, "spread": "0.73 eV (9%)"}, "vibrations": "calculated", "notes_on_the_results": {"doubts": ["No barrier was found on the path to its product, so its rate is an upper limit."]}}, "log10_rate_of_the_fastest_reaction_per_site_per_second": {"r²SCAN+rVV10": [4.1, 4.0, 4.0], "rev-vdW-DF2": [4.1, 4.0, 4.0], "optB88-vdW": [4.1, 4.0, 4.0], "spread": [0.0, 0.0, 0.0]}, "other_reactions": [{"equation": "WCl₅ → WCl₄* + Cl*", "doubts": ["Some of these results are doubtful; see the notes after them."], "r²SCAN+rVV10": {"reaction_energy_eV": -7.26}, "notes_on_the_results": {"doubts": ["Another proposed path, which might be lower, came to nothing in DFT.", "Its reaction energy is that of a lower form of the product, to which no way was calculated."]}}]}, "SiO₂": {"cell": "1.45 nm², 101 atoms before the gas, 1×1 k-points and 540 eV", "whole_molecule": {"held_by": "1 bond between its W and the face's O and 3 hydrogen bonds between its Cl and the face's H", "shortest_distances_Å": {"its W to the face's O": 2.2, "its Cl to the face's H": 2.15}, "its_most_stretched_bond": "W–Cl, by 5%", "bader_charge_of_the_bound_molecule_e": -0.04, "binding_energy_eV": {"r²SCAN+rVV10": -1.17, "rev-vdW-DF2": -0.98, "optB88-vdW": -1.15, "HSE06-D3(BJ)": -1.2, "spread": "0.22 eV (19%)"}, "vibrations": "calculated", "desorption": {"log10_prefactor_per_second_at_400_C": 17.8, "log10_rate_constant_per_second": {"r²SCAN+rVV10": [7.5, 9.8, 11.3], "rev-vdW-DF2": [9.3, 11.2, 12.4], "optB88-vdW": [7.7, 10.0, 11.4], "HSE06-D3(BJ)": [7.2, 9.6, 11.0], "spread": [2.1, 1.6, 1.4]}}}, "fastest_reaction_by_r²SCAN+rVV10_at_400_C": {"equation": "O–H* + WCl₅ → O–WCl₄* + HCl", "doubts": ["Some of these results are doubtful; see the notes after them."], "sort": "exchange of its Cl with the face's O–H", "lengths_at_its_top_Å": {"O–H, parting": 2.39, "H–Cl, forming": 1.3, "W–O, forming": 1.86}, "barrier_eV": {"r²SCAN+rVV10": 0.62, "rev-vdW-DF2": 0.63, "optB88-vdW": 0.6, "HSE06-D3(BJ)": 0.64, "spread": "0.04 eV (6%)"}, "reaction_energy_with_the_by_product_in_the_gas_eV": {"r²SCAN+rVV10": -0.64, "rev-vdW-DF2": -0.42, "optB88-vdW": -0.58, "HSE06-D3(BJ)": -0.64, "spread": "0.22 eV (34%)"}, "the_same_with_the_product_settled_to_a_lower_form_which_the_rates_do_not_use_eV": {"r²SCAN+rVV10": -0.91, "rev-vdW-DF2": -0.72, "optB88-vdW": -0.87, "HSE06-D3(BJ)": -0.96, "spread": "0.24 eV (26%)"}, "desorption_barrier_of_the_by_product_eV": "The products lie under 0.1 eV higher apart than where the path ended, which may be a strained state.", "vibrations": "calculated", "log10_prefactor_per_second_at_400_C": 13.7, "notes_on_the_results": {"doubts": ["Another proposed path, which might be lower, came to nothing in DFT.", "Its saddle is very loose, or another motion's."]}}, "log10_rate_of_the_fastest_reaction_per_site_per_second": {"r²SCAN+rVV10": [4.0, 3.4, 2.8], "rev-vdW-DF2": [2.7, 2.1, 1.7], "optB88-vdW": [4.0, 3.3, 2.8], "HSE06-D3(BJ)": [4.0, 3.4, 2.9], "spread": [1.3, 1.3, 1.2]}, "other_reactions": [{"equation": "WCl₅ → WCl₄* + Cl*", "r²SCAN+rVV10": {"reaction_energy_eV": -1.25}}]}}, "co_reactant_on_the_clean_surface": {"Mo(110)": {"cell": "1.12 nm², 64 atoms before the gas, 3×3 k-points and 510 eV", "whole_molecule": {"held_by": "2 bonds between its H and the face's Mo", "shortest_distances_Å": {"its H to the face's Mo": 1.88}, "its_most_stretched_bond": "H–H, by 17%", "bader_charge_of_the_bound_molecule_e": -0.17, "binding_energy_eV": {"r²SCAN+rVV10": -0.5, "rev-vdW-DF2": -0.4, "optB88-vdW": -0.35, "spread": "0.15 eV (30%)"}, "vibrations": "calculated", "desorption": {"log10_prefactor_per_second_at_400_C": 14.4, "log10_rate_constant_per_second": {"r²SCAN+rVV10": [10.2, 11.2, 11.7], "rev-vdW-DF2": [11.1, 11.9, 12.3], "optB88-vdW": [11.6, 12.3, 12.6], "spread": [1.4, 1.1, 0.9]}}}, "fastest_reaction_by_r²SCAN+rVV10_at_400_C": {"equation": "H₂ → H* + H*", "doubts": ["Some of these results are doubtful; see the notes after them."], "sort": "scission of its H–H bond", "lengths_at_its_top_Å": {"H–H, parting": 1.06}, "bader_charge_of_the_gas's_atoms_at_its_end_e": -0.98, "barrier_eV": {"r²SCAN+rVV10": 0.05, "rev-vdW-DF2": 0.07, "optB88-vdW": 0.08, "spread": "0.03 eV"}, "top_eV": {"r²SCAN+rVV10": -0.45, "rev-vdW-DF2": -0.34, "optB88-vdW": -0.27, "spread": "0.18 eV (40%)"}, "reaction_energy_eV": {"r²SCAN+rVV10": -1.62, "rev-vdW-DF2": -1.41, "optB88-vdW": -1.33, "spread": "0.29 eV (18%)"}, "vibrations": "calculated", "log10_prefactor_per_second_at_400_C": 13.0, "notes_on_the_results": {"doubts": ["By r²SCAN+rVV10 at 400 °C its H could return within a second, so its rate holds only if that H is carried off."]}}, "log10_rate_of_the_fastest_reaction_per_site_per_second": {"r²SCAN+rVV10": [6.2, 6.2, 6.1], "rev-vdW-DF2": [6.2, 6.1, 6.0], "optB88-vdW": [6.2, 6.0, 5.9], "spread": [0.0, 0.2, 0.2]}}}, "co_reactant_on_what_the_precursor_leaves_at_250_C": {"SiO₂": {"the_fragment": "It's the product of O–H* + WCl₅ → O–WCl₄* + HCl. The fragment is taken as given. By r²SCAN+rVV10 at 250 °C and 10 Pa it forms at 10^4.0 s⁻¹ for each site. That first reaction has doubts of its own. An atom that is called the face's may be the fragment's.", "cell": "1.45 nm², 105 atoms before the gas, 1×1 k-points and 540 eV", "whole_molecule": {"held_by": "no bond or hydrogen bond, going by distances", "shortest_distances_Å": {"its H to the face's Cl": 3.14}, "bader_charge_of_the_bound_molecule_e": 0.0, "binding_energy_eV": {"r²SCAN+rVV10": -0.07, "rev-vdW-DF2": -0.06, "optB88-vdW": -0.09, "HSE06-D3(BJ)": -0.08, "spread": "0.03 eV"}, "vibrations": "calculated", "desorption": {"log10_prefactor_per_second_at_400_C": 12.2, "log10_rate_constant_per_second": {"r²SCAN+rVV10": [12.7, 12.6, 12.5], "rev-vdW-DF2": [12.7, 12.6, 12.6], "optB88-vdW": [12.5, 12.5, 12.4], "HSE06-D3(BJ)": [12.5, 12.5, 12.4], "spread": [0.2, 0.1, 0.2]}}}, "fastest_reaction_by_r²SCAN+rVV10_at_400_C": {"equation": "WCl₄* + H₂ → WHCl₃* + HCl", "doubts": ["Some of these results are doubtful; see the notes after them."], "sort": "transfer of its hydrogen to the fragment's Cl", "lengths_at_its_top_Å": {"H–H, parting": 0.74, "H–Cl, forming": 3.07, "W–H, forming": 4.13}, "barrier_eV": {"r²SCAN+rVV10": 1.04, "rev-vdW-DF2": 0.97, "optB88-vdW": 1.0, "HSE06-D3(BJ)": 0.99, "spread": "0.07 eV (7%)"}, "top_eV": {"r²SCAN+rVV10": 0.97, "rev-vdW-DF2": 0.91, "optB88-vdW": 0.91, "HSE06-D3(BJ)": 0.9, "spread": "0.07 eV (7%)"}, "the_same_with_the_product_settled_to_a_lower_form_which_the_rates_do_not_use_eV": {"r²SCAN+rVV10": 1.07, "rev-vdW-DF2": 1.07, "optB88-vdW": 1.12, "HSE06-D3(BJ)": 0.94, "spread": "0.18 eV (17%)"}, "vibrations": "calculated", "log10_prefactor_per_second_at_400_C": 11.4, "notes_on_the_results": {"doubts": ["Its saddle is very loose, or another motion's."]}}}}, "comparison": {"about": "These are calculated steps on ideal slabs, and no forecast of whether or where a film grows, even where the methods agree. A rule that we built on such steps called 22 of 50 published cases of selective deposition rightly (44%), where always saying “no selectivity” gets 25. What follows comes from the same states as the rates above. The precursor's uptake is how often an empty site gains it for at least a second. Where the bound molecule stays that long, every collision is assumed to count, less any that a calculated saddle before that state turns back. Otherwise it's the collisions times the chance of its likeliest reaction that leaves its central atom there. It has a range where a product can fall back or carry that atom off, or where the whole molecule, if it ignored its neighbours, would fill most sites but leaves within a second, as the further step that uses that state up takes a second or no time. Where r²SCAN+rVV10 has a by-product leave within that second, its calculated exit is the further step, and gives no range.", "log10_of_the_precursor's_uptake_on_Mo(110)_over_that_on_SiO₂": {"r²SCAN+rVV10": [0.1, 0.7, 1.2], "rev-vdW-DF2": [1.3, 2.0, 2.3], "optB88-vdW": [0.1, 0.7, 1.2], "spread": [1.2, 1.3, 1.1]}, "at_400_C": "By r²SCAN+rVV10, on Mo(110) the precursor binds by 6.1 eV and stays, and is assumed to be taken up at every collision, which is an upper limit, as any barrier on its way in is left out. On SiO₂ the precursor is taken up by reacting (O–H* + WCl₅ → O–WCl₄* + HCl), at about 10^3 s⁻¹. Its calculated uptake is within tenfold on the two by r²SCAN+rVV10 and optB88-vdW, but at least tenfold faster on Mo(110) by rev-vdW-DF2. It's over 1 s⁻¹ on both by all 3 methods."}, "run_times": {"about": "Measured hours of all the calculations that this pair draws on, most of which other records share. A card is a GPU.", "programs": ["dft", "dft", "PET-MAD-S 1.6.0", "simple-dftd3 1.7"], "r²SCAN+rVV10": {"core_hours": 1310.56}, "rev-vdW-DF2": {"core_hours": 46.69}, "optB88-vdW": {"core_hours": 44.22}, "HSE06-D3(BJ)": {"core_hours": 46.25}, "ωB97M-V": {"core_hours": 5.72}, "searches, and other runs": {"core_hours": 102.34, "card_hours": 0.07}}}